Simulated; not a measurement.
{"formula": "SrBe3O4", "space_group": "P-62c", "property": "large polarons", "method": {"name": "r²SCAN, by Fröhlich's model and Feynman's solution of it, from the band masses, the Born charges and the vibrations at Γ", "program": "dft", "known_error": "In our tests on six simple semiconductors and halides, the electrons' coupling lay within 20% of the value that follows from measurements in five (listed by Devreese, arXiv:cond-mat/0004497) and was half of it in CuCl (whose measured phonon we took from memory), and holes, edges of d or f bands and compounds of Pb, Bi or Po weren't tested."}, "notes": ["Masses are in electron masses, at the polar phonons' energy from each band edge, and α is the Fröhlich coupling. The model leaves out short-range forces, which can trap a carrier whatever its α.", "The remaining notes are on the crystal's structure and ground state.", "The gap in r²SCAN is typically 20 to 30% too narrow, by our tests."], "structure": {"cell": {"a": 4.587, "c": 8.917}, "sites": [["Sr", "2c", "1/3", "2/3", 0.25], ["Be", "2a", 0, 0, 0], ["Be", "4f", "1/3", "2/3", 0.5711], ["O", "2d", "2/3", "1/3", 0.25], ["O", "6g", 0.3344, 0, 0]], "relaxed_in": "r²SCAN", "starting_structure": "a measured one from the Crystallography Open Database"}, "values": {"electron_frohlich_coupling": 2.24, "electron_polaron_binding_meV": 165, "electron_polaron_mass_m_e": 0.79, "hole_frohlich_coupling": 4.41, "hole_polaron_binding_meV": 336, "hole_polaron_mass_m_e": 6.5, "mean_longitudinal_polar_phonon_meV": 71}, "ground_state": {"method": "r²SCAN", "program": "dft", "energy_above_hull_meV_per_atom": 0, "magnetic_order": "none"}, "notes_on_the_results": {"notes": ["ε∞ is 2.98 and ε₀ is 8.30, and 1/ε∞ − 1/ε₀, as a mean over directions, is 0.215. The longitudinal polar modes that screen most lie between 27 and 137 meV. One mean stands for them only roughly.", "Electrons, at Γ: the conductivity mass is 0.51, and α uses ⟨√m⟩² = 0.51. Summed over the polar modes, α is 2.24, and with a mean phonon of 71 meV the length √(ħ/2mω) is 10.3 Å. The polaron is bound by 165 meV, and its mass is 0.79.", "Holes, at Γ: the conductivity mass is 1.8, and α uses ⟨√m⟩² = 2.0, over 2 bands. Summed over the polar modes, α is 4.41, and with a mean phonon of 72 meV the length √(ħ/2mω) is 5.2 Å. The polaron is bound by 336 meV, and its mass is 6.5. The bands' mixing, which is left out, would make the polaron heavier. So heavy a carrier, with so short a length, may really be a small polaron, which this model doesn't describe."]}, "run_times": {"this_property": ["r²SCAN DFPT Γ-point phonons, permittivity and Born charges with their ground state (16 atoms, 75 k-points, further k-points of its own for the field's response): 21 s on 16 vCPUs (AMD EPYC).", "r²SCAN single point with band energies, 2 runs (16 atoms, 75 k-points): 7 s (bands at 3 k-points) and 14 s (bands at 42 k-points) on 4 vCPUs (AMD EPYC).", "Together these used 7.0 vCPU-minutes."]}}